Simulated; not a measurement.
{"formula": "Mg2PtZn6", "space_group": "P-3m1", "property": "relaxed structure and formation energy", "method": {"name": "r²SCAN", "program": "dft", "known_error": "On alloys and other crystals with few anions or none in our tests, it missed measured formation enthalpies by 0.05 eV per atom and volumes by 1.5% on average. Its competing phases and elements may have used any of our builds. Put on one zero, their energies agreed within 0.13 meV per atom in nine of ten, but about one magnetic run in fifty ended in another state."}, "notes": ["A learned potential took the relaxation's first steps, and DFT finished it. No distortion of lower symmetry was looked for, except any that an order of spins or orbitals brings, so the crystal may be unstable against one.", "The values with spin–orbit coupling rest on a further run, with no atom moved. All the others leave it out.", "The hull is built from a list of measured and predicted phases of these elements, in the same method. Most of those were relaxed by a learned potential and then loosely by DFT, which in a few left the potential's cell as it was.", "In our tests the cohesive energies of 22 transition metals missed by 0.4 eV per atom on average, and a compound carries its elements' errors in proportion.", "The states at the Fermi level are averaged over about 0.1 eV.", "The formation energy is relative to hcp Mg, fcc Pt and hcp Zn.", "Our list of phases has no other structure of this formula, so none was compared."], "values": {"formation_energy_eV_per_atom": -0.251, "energy_above_hull_meV_per_atom": 77, "cohesive_energy_eV_per_atom": 2.24, "band_gap_eV": 0.0, "states_at_fermi_level_per_eV_per_atom": 0.32, "unenhanced_sommerfeld_coefficient_mJ_per_K2_per_mol_of_atoms": 0.75, "density_g_per_cm3": 7.28, "volume_Å3_per_atom": 16.12, "magnetic_order": "none", "formation_energy_with_spin_orbit_eV_per_atom": -0.245, "band_gap_with_spin_orbit_eV": 0.0, "states_at_fermi_level_with_spin_orbit_per_eV_per_atom": 0.32, "dimensions_of_bonding": 3, "is_polar": false, "nearest_neighbours_Å": {"Zn–Zn": 2.5, "Pt–Zn": 2.6, "Mg–Pt": 2.99}, "neighbours": {"Mg": "3 Pt at 2.99 Å, 9 Zn (3 at 3.00 and 6 at 3.03 Å) and 3 Mg at 3.12 Å", "Pt": "6 Zn at 2.60 Å and 6 Mg at 2.99 Å [icosahedron]", "Zn": "6 Zn (2 at 2.50, 2 at 2.61 and 2 at 2.64 Å), 1 Pt at 2.60 Å and 3 Mg (1 at 3.00 and 2 at 3.03 Å)"}, "lowest_mixture_of_other_formulas": [{"formula": "Mg2PtZn3", "space_group": "R-3m", "share_of_atoms": 0.518, "formation_energy_eV_per_atom": -0.485, "structure_is_from": "Alexandria"}, {"formula": "Mg2Zn11", "space_group": "Pm-3", "share_of_atoms": 0.321, "formation_energy_eV_per_atom": -0.084, "structure_is_from": "the Materials Project"}, {"formula": "Pt2Zn11", "space_group": "I-43m", "share_of_atoms": 0.161, "formation_energy_eV_per_atom": -0.306, "structure_is_by_analogy": true}], "energy_above_that_mixture_meV_per_atom": 77}, "structure": {"cell": {"a": 5.108, "c": 6.419}, "sites": [["Mg", "2d", "1/3", "2/3", 0.0784], ["Pt", "1a", 0, 0, 0], ["Zn", "6i", 0.1703, 0.8297, 0.6692]], "relaxed_in": "r²SCAN", "before_relaxation": {"source": "a calculated one from the Alexandria database", "space_group": "P-3m1", "cell": {"a": 5.172, "c": 6.532}, "sites": [["Mg", "2d", "1/3", "2/3", 0.0744], ["Pt", "1a", 0, 0, 0], ["Zn", "6i", 0.1705, 0.8295, 0.6718]]}}, "notes_on_the_results": {"notes": ["No lower state came from starting with parallel spins."]}, "run_times": {"relaxation_and_ground_state": ["The learned potential PET-MAD, first guess at the structure, which DFT may not use (9 atoms): 15 s on 4 vCPUs (AMD EPYC).", "r²SCAN single point, 5 runs (9 atoms): from 9 s (288 k-points, light settings) to 21 s (800 k-points) on 4 vCPUs (Intel Xeon), summing to 87 s.", "r²SCAN relaxation, 2 runs (9 atoms): 12 s (288 k-points, 5 steps) and 12 s (800 k-points, 4 steps) on 16 vCPUs (Intel Xeon).", "r²SCAN single point with band energies (9 atoms, 384 k-points, bands at 208 k-points): 8 s on 16 vCPUs (Intel Xeon).", "r²SCAN single point with density of states (9 atoms, 144 k-points, 1,152-point k-mesh for the density of states): 22 s on 4 vCPUs (Intel Xeon).", "r²SCAN+SOC single point with density of states (9 atoms, 144 k-points, 1,152-point k-mesh for the density of states): 20 s on 16 vCPUs (Intel Xeon).", "Together these used 22 vCPU-minutes."]}}